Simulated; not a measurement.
{"material": "amorphous Si₉₄Zr₆ oxynitride with 93% N", "family": "silicate glasses and oxynitrides", "design": {"base": "Si", "second": "Zr", "second_percent": 6, "third": null, "third_percent": 0, "fourth": null, "fourth_percent": 0, "nitrogen": 93}, "nominal_atomic_percent": {"N": 53.68, "O": 4.04, "Si": 39.74, "Zr": 2.54}, "method": "One cell of this glass, which learned potentials quenched from the melt and DFT then relaxed. One cell's values scatter about the glass's. Springs kept the hot anions from pairing. So fast a quench leaves more disorder than a real glass has, and the composition may really crystallise or unmix. VASP then calculated the cells in r²SCAN+rVV10 at one k-point, without spin. A cell counts as relaxed if no force is over 0.15 eV/Å. A learned potential proposes how the ions follow a strain or a field, and directions in which it slides are pinned. That can leave one cell's modulus a fifth too high. The moduli are Voigt's averages, an upper bound. Neighbours are counted within 1.32 times the cation's usual distance to its three nearest anions, and their means are over the cations. The mean bond length averages each kind of bond's median. The formation energy is from the elements' crystals and molecules, whose runs had their own cutoff and k-meshes, with no correction. The electrons' responses are plain r²SCAN's. The spectrum is of independent electrons on a finer mesh, with the empty bands raised by HSE06's shift. Tauc's line is fitted where α is 30,000 to 200,000 per cm, and no gap is given where it ends well below the cells' lowest transitions. The index is at 633 nm, from ε∞ in a finite field, with that spectrum's dispersion.", "check_against_measurements": {"summary": "Against measurements on dense films and bulk glasses of oxides and oxynitrides, this method's mean error, and its root-mean-square error in a change, were: density 1% low and 5% (45 cases); Young's modulus 18% low and 21% (29 cases); index 1% high and 3% (34 cases); dielectric constant κ 3% low and 37% (76 cases); Tauc gap 13% low and 23% (31 cases, and 1 with no value). Over amorphous materials of all sorts, they were 1% high and 2% for 50 bond lengths, and 1% high and 13% for 53 coordination numbers. No formation energy or thermal conductivity was compared.", "properties": {"density": {"bar": "met", "least_change_taken_as_resolved": "12%"}, "Young's modulus": {"bar": "missed, with an error in a change of 21% (23% among films), against a bar of 11% and 64% for predicting no change", "least_change_taken_as_resolved": "26%"}, "refractive index": {"bar": "missed, with an error in a change of 4.1% among films, against a bar of 3.5% and 19% for predicting no change", "least_change_taken_as_resolved": "7%"}, "dielectric constant κ": {"bar": "missed, with an error in a change of 37% (45% among films), against a bar of 15% and 90% for predicting no change", "least_change_taken_as_resolved": "45%"}, "Tauc gap": {"bar": "missed, with an error in a change of 23%, against a bar of 9% and 39% for predicting no change", "least_change_taken_as_resolved": "26%"}, "mean bond length": {"bar": "missed, with an error in a change of 2.7% among films, against a bar of 2% and 22% for predicting no change", "least_change_taken_as_resolved": "4%"}, "mean coordination number": {"bar": "missed, with an error in a change of 13% (15% among films), against a bar of 10% and 69% for predicting no change", "least_change_taken_as_resolved": "17%"}}}, "atoms_in_the_cell": {"N": 52, "O": 4, "Si": 38, "Zr": 3}, "density_g_per_cm3": 3.344, "youngs_modulus_gpa": 262.975, "mean_coordination": 4.195, "mean_bond_length_angstrom": 1.79, "formation_energy_ev_per_atom": -1.269, "bulk_modulus_gpa": 182.02, "shear_modulus_gpa": 104.421, "failures": [], "structure_from_the_learned_potential": {"cubic_cell_side_angstrom": 10.193, "positions_angstrom": {"N": [[1.565, 8.552, 9.793], [9.649, 8.637, 7.852], [0.793, 7.946, 5.482], [1.857, 4.515, 2.336], [2.405, 6.319, 4.227], [3.779, 1.425, 6.523], [3.192, 1.586, 8.951], [8.482, 3.679, 7.369], [4.495, 7.523, 8.938], [7.872, 1.393, 4.527], [4.849, 9.885, 1.382], [8.98, 8.074, 0.805], [10.068, 2.777, 5.65], [3.364, 6.493, 0.647], [9.543, 4.04, 1.075], [8.379, 5.942, 9.295], [5.378, 2.607, 4.346], [5.875, 2.741, 7.663], [6.213, 7.149, 0.897], [4.564, 4.79, 3.076], [7.848, 0.781, 7.371], [4.551, 6.203, 5.484], [2.159, 6.228, 8.168], [0.737, 6.141, 0.517], [3.398, 2.298, 1.809], [4.634, 7.894, 3.335], [3.244, 8.856, 5.694], [7.059, 6.775, 4.658], [9.699, 0.43, 9.429], [2.632, 4.024, 9.964], [9.544, 0.224, 2.211], [6.112, 9.693, 4.972], [2.6, 2.814, 4.38], [10.044, 2.782, 3.243], [7.719, 2.729, 9.688], [1.64, 3.14, 7.415], [7.318, 0.479, 0.903], [1.115, 0.39, 4.432], [4.055, 0.489, 3.794], [5.592, 4.746, 9.776], [7.134, 8.899, 2.746], [7.682, 4.207, 4.387], [8.985, 6.203, 6.362], [5.392, 0.059, 8.665], [6.708, 3.132, 2.08], [5.204, 2.151, 0.037], [0.866, 8.149, 2.596], [6.469, 5.463, 7.264], [9.859, 5.773, 3.667], [8.481, 8.978, 5.422], [1.445, 0.121, 7.273], [7.26, 8.596, 9.026]], "O": [[3.871, 4.43, 7.585], [5.967, 8.052, 6.82], [0.242, 4.515, 8.616], [2.026, 0.126, 1.862]], "Si": [[3.169, 3.616, 2.95], [1.655, 9.525, 5.703], [4.709, 1.491, 8.009], [6.386, 3.341, 0.399], [7.732, 7.34, 10.085], [2.339, 1.586, 7.491], [9.733, 5.123, 9.995], [9.481, 7.899, 6.355], [8.329, 9.454, 1.629], [0.795, 9.873, 2.846], [0.677, 9.568, 8.669], [5.622, 8.359, 2.006], [2.198, 5.274, 0.87], [8.133, 5.367, 7.65], [8.751, 2.82, 4.497], [3.503, 2.578, 0.105], [2.777, 7.323, 9.363], [0.994, 2.168, 4.457], [5.766, 0.53, 0.126], [7.231, 8.44, 4.392], [6.031, 6.587, 6.08], [8.485, 9.759, 8.483], [4.061, 6.28, 3.856], [7.518, 2.413, 8.023], [7.602, 0.261, 5.743], [2.356, 4.492, 8.321], [5.411, 4.356, 8.04], [8.446, 5.708, 4.699], [0.136, 4.358, 2.563], [3.979, 1.909, 4.917], [6.095, 3.886, 3.498], [3.52, 0.609, 2.17], [0.925, 7.015, 3.89], [10.18, 3.467, 7.212], [4.463, 9.194, 4.579], [0.507, 7.789, 0.89], [5.685, 8.605, 8.322], [4.975, 6.323, 0.014]], "Zr": [[6.313, 1.089, 3.122], [2.782, 6.855, 6.247], [9.104, 1.884, 0.835]]}}, "structure_relaxed_by_dft": {"cubic_cell_side_angstrom": 10.194, "positions_angstrom": {"N": [[1.563, 8.554, 9.796], [9.652, 8.643, 7.859], [0.794, 7.948, 5.482], [1.855, 4.516, 2.346], [2.406, 6.319, 4.22], [3.792, 1.431, 6.531], [3.181, 1.579, 8.956], [8.486, 3.684, 7.377], [4.507, 7.535, 8.956], [7.873, 1.385, 4.514], [4.85, 9.89, 1.39], [8.982, 8.079, 0.809], [10.064, 2.758, 5.659], [3.368, 6.485, 0.648], [9.55, 4.035, 1.065], [8.389, 5.946, 9.288], [5.388, 2.6, 4.341], [5.877, 2.749, 7.658], [6.225, 7.151, 0.899], [4.566, 4.789, 3.079], [7.85, 0.781, 7.369], [4.537, 6.191, 5.485], [2.17, 6.242, 8.162], [0.739, 6.145, 0.519], [3.407, 2.299, 1.811], [4.636, 7.897, 3.34], [3.244, 8.863, 5.696], [7.044, 6.768, 4.656], [9.704, 0.449, 9.421], [2.613, 4.015, 9.974], [9.55, 0.233, 2.201], [6.115, 9.697, 4.971], [2.599, 2.814, 4.389], [10.043, 2.787, 3.243], [7.722, 2.709, 9.685], [1.642, 3.136, 7.411], [7.315, 0.482, 0.914], [1.117, 0.392, 4.425], [4.061, 0.493, 3.792], [5.593, 4.745, 9.778], [7.133, 8.907, 2.753], [7.686, 4.204, 4.379], [8.985, 6.208, 6.357], [5.401, 0.06, 8.668], [6.705, 3.128, 2.073], [5.198, 2.147, 0.01], [0.867, 8.154, 2.598], [6.468, 5.461, 7.266], [9.855, 5.775, 3.664], [8.478, 8.968, 5.43], [1.445, 0.122, 7.266], [7.261, 8.591, 9.023]], "O": [[3.86, 4.426, 7.608], [5.959, 8.047, 6.818], [0.266, 4.52, 8.612], [2.028, 0.127, 1.859]], "Si": [[3.169, 3.618, 2.959], [1.652, 9.532, 5.699], [4.717, 1.5, 8.032], [6.388, 3.334, 0.391], [7.739, 7.339, 10.086], [2.345, 1.582, 7.488], [9.738, 5.126, 9.99], [9.485, 7.902, 6.361], [8.328, 9.458, 1.635], [0.794, 9.877, 2.844], [0.68, 9.577, 8.671], [5.623, 8.36, 2.01], [2.194, 5.27, 0.88], [8.134, 5.372, 7.643], [8.748, 2.815, 4.499], [3.496, 2.577, 0.103], [2.781, 7.325, 9.375], [0.992, 2.171, 4.455], [5.769, 0.527, 0.127], [7.228, 8.433, 4.399], [6.019, 6.578, 6.082], [8.483, 9.763, 8.485], [4.062, 6.28, 3.851], [7.518, 2.41, 8.016], [7.611, 0.26, 5.741], [2.334, 4.496, 8.329], [5.406, 4.357, 8.042], [8.438, 5.707, 4.696], [0.135, 4.366, 2.561], [3.986, 1.913, 4.922], [6.095, 3.882, 3.496], [3.519, 0.609, 2.171], [0.923, 7.012, 3.89], [10.176, 3.445, 7.217], [4.465, 9.2, 4.583], [0.508, 7.795, 0.887], [5.687, 8.611, 8.321], [4.984, 6.325, 0.019]], "Zr": [[6.307, 1.076, 3.121], [2.78, 6.866, 6.236], [9.102, 1.899, 0.843]]}}, "run_times": ["melt and quench on the learned potential PET-MAD-S 1.6 (with VASP's single points, to correct its pressure), 6 runs (97 to 104 atoms): 5,161 to 7,107 s each on 4 vCPUs (AMD EPYC).", "r²SCAN+rVV10 relaxation in VASP, 6 runs (97 to 104 atoms): 237 to 510 s each on 16 vCPUs (AMD EPYC).", "r²SCAN response to a field in VASP, 4 runs (97 to 104 atoms): 763 to 1,307 s each on 16 vCPUs (AMD EPYC).", "r²SCAN+rVV10 force constants in VASP, 4 runs (97 to 104 atoms): 330 to 539 s each on 16 vCPUs (AMD EPYC, Intel Xeon).", "r²SCAN+rVV10 elastic constants in VASP, 6 runs (97 to 104 atoms): 419 to 921 s each on 16 vCPUs (AMD EPYC, Intel Xeon).", "HSE06 levels in VASP, 4 runs (97 to 104 atoms): 95 to 132 s each on 16 vCPUs (AMD EPYC).", "r²SCAN optical spectrum in VASP, 4 runs (97 to 104 atoms): 256 to 521 s each on 16 vCPUs (AMD EPYC, Intel Xeon)."]}